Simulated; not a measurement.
{"formula": "Ba2ZnGe2O7", "space_group": "P-42_1m", "property": "effective masses", "method": {"name": "r²SCAN without spin–orbit coupling or phonons, as the bare bands' conductivity masses, averaged over each edge's carriers at 300 K", "program": "The DFT code and BoltzTraP2 26.3.1"}, "notes": ["A carrier's mass is the harmonic mean over directions.", "The distance to the next band is the least at one k-point, among the states within 0.1 eV of the edge.", "The remaining notes are on the crystal's structure and ground state.", "The gap in r²SCAN is typically 20 to 30% too narrow, by our tests."], "caution": "Some of these results are doubtful; see the notes after them.", "values": {"electron_mass_mₑ": 0.4, "electron_masses_by_direction_mₑ": {"in the ab plane": 0.38, "along c": 0.44}, "electron_density_of_states_mass_mₑ": 0.4, "effective_density_of_conduction_states_at_300_K_per_cm3": 6.2e+18, "conduction_bottom_at": "Γ", "distance_to_the_next_conduction_band_eV": 1.97, "hole_mass_mₑ": 4.3, "hole_masses_by_direction_mₑ": {"in the ab plane": 5.0, "along c": 3.3}, "hole_density_of_states_mass_mₑ": 3.9, "effective_density_of_valence_states_at_300_K_per_cm3": 1.9e+20, "valence_top_at": "Z", "distance_to_the_next_valence_band_eV": 0.08}, "structure": {"cell": {"a": 8.364, "c": 5.575}, "sites": [["Ba", "4e", 0.1652, 0.6652, 0.4923], ["Zn", "2a", 0, 0, 0], ["Ge", "4e", 0.3587, 0.8587, 0.0387], ["O", "2c", 0, 0.5, 0.842], ["O", "4e", 0.3614, 0.8614, 0.7295], ["O", "8f", 0.0798, 0.183, 0.8134]], "relaxed_in": "r²SCAN", "starting_structure": "a calculated one from the Materials Project"}, "ground_state": {"method": "r²SCAN", "program": "dft", "energy_above_hull_meV_per_atom": 0, "magnetic_order": "none"}, "notes_on_the_results": {"on_the_method": {"known_error": "We have no test on bands as narrow as its holes', whose masses depend strongly on the functional, and whose real carriers often hop as small polarons, while in our tests the electrons' masses of 12 semiconductors were 8% off HSE06's."}}, "run_times": {"this_property": ["r²SCAN single point with band energies, 6 runs (24 atoms, 24 k-points): from 9 s (bands at 24 k-points) to 2.2 min (bands at 320 k-points) on 16 vCPUs, summing to 6.7 min.", "BoltzTraP2, band interpolation and Boltzmann transport (24 atoms, 8 bands, 320 irreducible k-points): 6 s on 4 vCPUs (Intel Xeon).", "Together these used 1.8 vCPU-hours."]}}